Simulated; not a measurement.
{"formula": "CuBr2", "space_group": "C2/m", "property": "magnetic ordering temperature, exchange couplings and magnons", "method": {"name": "r²SCAN+U+rVV10 (U = 3 eV on Cu) fit to collinear orders' energies, with a classical Monte Carlo", "program": "The DFT code and UppASD 6.0.2", "known_error": "Our tests had too few crystals with such spins to give its error."}, "notes": ["These values belong to the calculated collinear order, which may well not be the real one, and another order would have others.", "The couplings are from the energies of collinear orders, with the relaxed crystal held. 26 runs were made, in cells of up to 12 atoms. The k-meshes have 70 to 144 points. The order's distortion, which is averaged out of the structure, is left out of these runs too. It lowers the calculated order, so the model can understate that order's stability and its ordering temperature.", "Without a U, this fit gave KCuF₃ five times its measured temperature, so with spins on Cu its temperatures may be far too high.", "The model leaves out anisotropy, which can hold a collinear order against a small gain.", "The Curie–Weiss temperature is much rougher than an ordering temperature, and can have the wrong sign where couplings compete.", "A coupling's neighbours are the number of such pairs that an atom of its first site has, on average.", "With the same couplings, quantum spins S would have mean-field and Curie–Weiss temperatures (S + 1)/S times as large as these classical ones.", "With a U the couplings and magnons may still be too strong. Classical spins order too low, which can hide that in the temperature.", "The remaining notes are on the crystal's structure and ground state.", "A non-collinear magnetic order, of which none was calculated, may be lower.", "In our tests on five chlorides and bromides, the gap in r²SCAN with a U was up to 1.5 eV too narrow.", "r²SCAN+U+rVV10 can choose the wrong magnetic order, or give one to a crystal that really has none."], "caution": "Some of these results are doubtful; see the notes after them.", "structure": {"cell": {"a": 7.066, "b": 3.479, "c": 6.967, "beta": 118.8}, "sites": [["Cu", "2a", 0, 0, 0], ["Br", "4i", 0.269, 0, 0.7595]], "relaxed_in": "r²SCAN+U+rVV10 (U = 3 eV on Cu)", "starting_structure": "a measured one from the Crystallography Open Database"}, "values": {"neel_temperature_K": null, "mean_field_temperature_K": null, "curie_weiss_temperature_K": -95, "model_keeps_the_order": false, "magnon_bandwidth_meV": null, "mean_spins_with_what_they_induce_μB": {"Cu": 1.0}, "chief_couplings": [{"pair": "Cu–Cu", "distance_Å": 3.48, "neighbours": 2, "spins": "half opposed", "J_meV": 7.0}, {"pair": "Cu–Cu", "distance_Å": 6.96, "neighbours": 2, "spins": "opposed", "J_meV": -13.5}, {"pair": "Cu–Cu", "distance_Å": 7.14, "neighbours": 2, "spins": "half opposed", "J_meV": -5.8}]}, "measured": ["The measured magnetic order is antiferromagnetic, in a helix that runs along the 3.47 Å axis, at 1.8 K, by neutron diffraction, on a powder (Zhao et al., arXiv:1205.5318, 2012).", "The measured Néel temperature is 73.5 K, by heat capacity, on crystalline flakes (Zhao et al., arXiv:1205.5318, 2012).", "A real order can be non-collinear, or repeat over a longer distance than any of the few arrangements that are calculated.", "Measured: Curie-Weiss temperature -246 K (monoclinic)."], "ground_state": {"method": "r²SCAN+U+rVV10", "program": "dft", "energy_above_hull_meV_per_atom": 0, "magnetic_order": "antiferromagnetic"}, "notes_on_the_results": {"notes": ["They are fitted to E = −Σ J e·e over pairs of unit vectors, so a positive J favours parallel spins. There are 8 couplings, out to 7.1 Å, which take in those of longer bonds. Of the couplings, 5 are too small to tell from none, and taken as none. The fit misses the energies by 0.87 meV per spin, where those energies span 39 meV per spin. So large a misfit could hide weak couplings that matter, so the results are rough.", "All of one atom's couplings add up to: Cu +27.1 meV. In such a sum each counts as positive where it favours this order. In the model, parallel spins lie 26 meV per spin above this order, with the structure held.", "Cooled in UppASD, the model ends in a spiral or canted state, 6.2 meV per spin below this order. That gain is 31.4% of the cooled state's energy. In that state the Cu–Cu pairs at 3.48 Å that are opposed in this order have a mean cosine of +0.12, and the Cu–Cu pairs at 7.14 Å that are parallel in this order have a mean cosine of −1.00.", "In a classical Monte Carlo (UppASD) the cooled state orders at 61 K, against 152 K in mean field. Since that state isn't the collinear order that was calculated, neither of its temperatures is given as a value. In one direction its order has next to no stiffness, since its layers or chains are hardly coupled or since couplings cancel, and a lone layer or chain of such spins never quite orders. So the Monte Carlo's figure is only an estimate: the temperature at which the order spreads across the finite sample that was simulated, or across one of its layers. Whether and where the real crystal orders would depend on its anisotropy and on quantum fluctuations, which are left out.", "The remaining notes are on the crystal's structure and ground state.", "Learned potentials relaxed some other structures of this formula and put them higher, and DFT didn't calculate them, so one may still be lower.", "In its magnetic order, a distortion strains the crystal by up to 0.2% and shifts atoms by up to 0.01 Å, which is averaged out in the structure that is given."]}, "run_times": {"this_property": ["r²SCAN+U+rVV10 single point, 20 runs (spin-polarised): from 6 s (12 atoms, 70 k-points) to 22 s (12 atoms, 72 k-points) on 16 vCPUs (AMD EPYC), summing to 3.5 min.", "r²SCAN+U+rVV10 single point, 6 runs (6 atoms, spin-polarised): from 11 s (140 k-points) to 15 s (144 k-points) on 4 vCPUs (AMD EPYC), summing to 80 s.", "UppASD, classical Heisenberg Monte Carlo temperature scan with the model's ground state (4 spins and 12 couplings per cell, supercells of some thousands of spins): 90 s on 16 vCPUs (AMD EPYC).", "Together these used 85 vCPU-minutes."]}}